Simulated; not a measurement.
{"formula": "LiIn(CN2)2", "space_group": "Pbcn", "property": "orbital make-up of the electronic states", "method": {"name": "r²SCAN, with Löwdin's projections of the states", "program": "our DFT code", "known_error": "In our tests on 61 crystals, our DFT code and VASP agreed within 0.05 eV on a centre and 1 point on a share nine times in ten, but another choice of orbitals often changes a share by 10 to 60% of itself, and typically moves a centre by 0.1 eV, or by 0.3 for an early metal's d and 0.7 for a metal's p."}, "notes": ["Our DFT code projects the states on free atoms' orbitals, made orthogonal by Löwdin's method, and our own script averages over energy, so counts and shares are approximate.", "A shell's centre is the mean energy of the middle 80% of its filled states, over all its element's atoms, and its marks are the means around their 10% and 90% points. Its count includes its share of the bonds, so a formally empty shell has one too.", "What a shell has below the lowest energy that is counted, as in the 2s bands of N, O and F, is left out, so its count can be short.", "Energies are from the valence-band top, and states are counted down to −12 eV, or −17 for In 5s. A shell may have gaps between its marks, so its centre is a mean and needn't be a level. Weight in a distant band can pull a mark far out, and the centre too.", "The shares of the highest filled and the lowest empty state are means over any states that are degenerate with them. Those within 0.3 eV can differ, since a flatter band nearby can outweigh that state.", "The rest of the states lies in shells that aren't named, such as most elements' outer s, or in no orbital, as between the atoms. Most metals' empty p shells aren't projected on, so their neighbours' counts and shares take in part of that weight.", "These states are calculated without spin–orbit coupling, which would split In 5p.", "The remaining notes are on the crystal's structure and ground state.", "The gap in r²SCAN is typically 20 to 30% too narrow, by our tests."], "structure": {"cell": {"a": 9.567, "b": 6.756, "c": 5.866}, "sites": [["Li", "4c", 0, 0.1135, 0.25], ["In", "4c", 0, 0.6326, 0.25], ["C", "8d", 0.2505, 0.122, 0.5833], ["N", "8d", 0.1241, 0.1286, 0.5905], ["N", "8d", 0.1204, 0.3879, 0.075]], "relaxed_in": "r²SCAN", "starting_structure": "a calculated one from the Materials Project"}, "values": {"filled_shells": {"In 5s": {"electrons_per_atom": 0.6, "centre_eV": -6.7, "lower_mark_eV": -8.5, "upper_mark_eV": -2.2}, "In 5p": {"electrons_per_atom": 0.9, "centre_eV": -5.49, "lower_mark_eV": -7.6, "upper_mark_eV": -1.5}, "C 2p": {"electrons_per_atom": 1.9, "centre_eV": -4.81, "lower_mark_eV": -6.2, "upper_mark_eV": -3.9}, "N 2p": {"electrons_per_atom": 4.0, "centre_eV": -3.41, "lower_mark_eV": -6.8, "upper_mark_eV": -0.5}}, "shares_within_0.3_eV_of_the_valence_band_top_percent": {"N 2p": 97, "the rest": 3}, "shares_within_0.3_eV_of_the_conduction_band_bottom_percent": {"In 5s": 34, "C 2p": 32, "N 2p": 23, "In 5p": 1, "the rest": 10}, "shares_of_the_highest_filled_state_percent": {"N 2p": 97, "the rest": 2}, "shares_of_the_lowest_empty_state_percent": {"In 5s": 34, "C 2p": 32, "N 2p": 22, "In 5p": 1, "the rest": 12}}, "ground_state": {"method": "r²SCAN", "program": "our DFT code", "energy_above_hull_meV_per_atom": 0, "magnetic_order": "none"}, "run_times": {"this_property": ["Our DFT code, r²SCAN single point with density of states (32 atoms, 60 k-points, 480-point k-mesh for the density of states): 39 s on 16 vCPUs (AMD EPYC)."]}}